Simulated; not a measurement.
{"formula": "Th7Ni3", "space_group": "P6_3mc", "property": "Bader charges", "method": {"name": "r²SCAN, with Bader's analysis of the density", "program": "our DFT code", "known_error": "In our tests on over 100 crystals, our DFT code's and VASP's mean charges of an element differed by 0.01 e in the median, and by about 0.3 e at most, in perchlorates, where our DFT code's match a calculation with all the electrons."}, "notes": ["Sites are numbered by element in the order of the structure's list, and are given only where an element's atoms differ by 0.05 e or more.", "A Bader charge is not an oxidation state: in a salt it's usually smaller, and in an alloy it also counts how the atoms share the space.", "Our own script averages the atoms' charges, and gives any maximum of the density on a bond between two like atoms of a non-metal or metalloid to those atoms.", "Electrons between the atoms, as in an electride, count as an atom's unless the density has a maximum there.", "The values leave out spin–orbit coupling."], "structure": {"cell": {"a": 9.817, "c": 6.207}, "sites": [["Th", "2b", "1/3", "2/3", 0], ["Th", "6c", 0.1272, 0.8728, 0.1639], ["Th", "6c", 0.4555, 0.5445, 0.4667], ["Ni", "6c", 0.1861, 0.8139, 0.7304]], "relaxed_in": "r²SCAN", "starting_structure": "a measured one from the Crystallography Open Database"}, "values": {"mean_charges_e": {"Th": 0.68, "Ni": -1.59}, "charges_of_unlike_sites_e": {"Th1": 0.72, "Th2": 0.82, "Th3": 0.53}, "mean_basin_volumes_Å3": {"Th": 28.0, "Ni": 21.1}}, "ground_state": {"method": "r²SCAN", "program": "our DFT code", "energy_above_hull_meV_per_atom": 0, "magnetic_order": "none"}, "run_times": {"this_property": ["Our DFT code, r²SCAN single point with Bader charges (20 atoms, 200 k-points): 34 s on 16 vCPUs (AMD EPYC)."]}}